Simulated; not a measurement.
{"material": "amorphous SiO₂/largely crystalline HfO₂ with an oxide layer of 75% Ba and 25% Gd", "family": "dipole layers between amorphous silica and largely crystalline hafnia", "design": {"dopant": "Gd", "codopant": "Ba", "share": 75}, "added_cations_1e14_per_cm2": {"Ba": 5.44, "Gd": 1.81}, "method": "Learned potentials made this structure. NEP89 quenched the two films, and PET-MAD relaxed them, and then, with every mass set to 25 u, melted the middle of the stack at 5000 K, held it at 3200 K for 4.5 ps, cooled it to 1400 K in 9 ps and then to 100 K, and relaxed it. r²SCAN in VASP at 420 eV (PAW, Γ point, dipole correction) then relaxed it for up to 12 steps, towards 0.12 eV/Å. Atoms tagged 0 stayed where the potentials put them, and those tagged 2 moved as one body. A threshold shift is the vacuum step of a blank, which is the same stack with a layer of HfO₂, less this stack's. The learned potential is poor for open 4f shells, so it melted Y in place of Gd, and only the DFT relaxation tells the two apart. There Gd is trivalent, with its 4f electrons held in the core, so their levels are left out of the gap. Our DFT code has no PAW file of Eu, Gd or Yb with 4f in the core, so VASP calculated these cells. The undoped ones are our DFT code's.", "check_against_measurements": "This method missed its check: for six elements, differences between mean shifts were 0.32 V off, where 0.25 was allowed and predicting no change gives 0.44. That supports a large change's direction, and not its size. The other quantities are unchecked. No measured shift was compared for Ba. Measured with Gd alone, in other stacks: about −0.35 V from a cap of unknown dose, though +0.11 V without the gate's silicon overlayer (Caraveo-Frescas et al., Applied Physics Letters, 2012).", "limits": "There is no silicon channel, gate metal or fixed charge, and the layer was put at the interface by hand. The potentials have no explicit long-range electrostatics. PET-MAD's energies favour large dipoles more than r²SCAN's do, so it probably exaggerates differences between layers. The slab's free faces can set its gap. The melt's height is fixed by an assumed volume for each oxide, which the added thickness mostly repeats.", "note": "This is one small glass. Its step scatters from glass to glass by 0.6 to 1.2 V, depending on the layer, so only the mean of many is a prediction. A state's shares are of its weight inside VASP's PAW spheres, and another division would give other shares.", "zero_of_the_shifts": "The blank only adds HfO₂ to HfO₂, which should shift nothing, yet its vacuum step lies 0.26 ± 0.05 V from that of the stack with no layer, for an unknown cause. So the zero of these shifts is unsure by about that much, and those from the blank were mostly more negative than the measured ones.", "threshold_shift_of_all_cells_V": {"mean": -1.005, "standard_error": 0.079, "cells": 126, "mean_from_the_stack_with_no_layer": -0.74}, "r2SCAN": {"vacuum_step_hafnia_less_silica_eV": -0.617, "slab_gap_eV": 4.096, "highest_filled_state_shares": {"Si": 0.0, "O": 0.97, "Hf": 0.01, "Ba": 0.03, "Gd": 0.0}, "lowest_empty_state_shares": {"Si": 0.3, "O": 0.53, "Hf": 0.06, "Ba": 0.03, "Gd": 0.08}, "threshold_shift_V": -0.787, "largest_force_left_eV_per_angstrom": 0.074, "dopants": {"Ba": {"effective_coordination_number": 5.21, "oxygen_bond_angstrom": 2.702, "share_of_its_oxygens_on_Si": 0.58, "share_of_its_oxygens_on_Hf": 0.48}, "Gd": {"effective_coordination_number": 4.76, "oxygen_bond_angstrom": 2.237, "share_of_its_oxygens_on_Si": 0.6, "share_of_its_oxygens_on_Hf": 0.5}}, "Si_O_Si_bridges": 42, "oxygens_on_one_Si": 12, "O_O_bonds": 0}, "structure_from_the_learned_potentials": {"cell_angstrom": [10.5, 10.5, 30.0], "elements": "Si O Si O O Si Si O Si O O O O Si O Si O O O O Si O Si O O Si Si Si O O O O Si O O Si O O O Si O O O Si O Si O O O O O O O Si Si O O O O O O O Si Si Si O Si O O Si O O O Hf O O O Hf Hf O Hf O O O O O O O O O O Hf O O O Hf O O O Hf O O O O O Hf O O O Hf O Hf O Hf Hf O Hf O O O O O Hf Hf O Hf Hf O O O Hf O Hf Hf O O Hf O O O Hf O Hf Hf Ba Gd Ba Ba O O O O O O O O Ba O Ba Ba Gd", "tags": "00001100011011111111101000011110101011010100110101001100111000000000110012211121221212212221111111212211222122122122121112221111221221122122211111111111111111111", "positions_angstrom": [[4.75, 7.036, 8.845], [2.42, 5.132, 6.099], [0.911, 1.338, 6.364], [9.968, 1.146, 5.595], [8.148, 0.62, 12.921], [7.296, 5.608, 9.471], [4.015, 5.354, 6.477], [6.361, 6.863, 9.055], [9.177, 10.267, 6.028], [2.416, 6.924, 9.15], [8.813, 4.096, 17.134], [8.077, 5.046, 8.198], [1.951, 4.218, 13.278], [1.458, 0.761, 14.632], [6.113, 4.695, 10.23], [9.825, 9.665, 10.698], [4.206, 4.835, 12.168], [9.043, 6.591, 13.108], [4.606, 0.986, 9.875], [3.12, 2.502, 11.516], [1.669, 5.347, 9.242], [4.184, 5.686, 8.086], [4.432, 1.517, 11.449], [8.884, 2.545, 8.31], [4.571, 6.675, 5.689], [6.017, 2.934, 6.452], [1.333, 4.062, 6.693], [3.961, 9.962, 13.882], [10.282, 9.702, 12.267], [5.703, 2.287, 12.062], [4.192, 0.202, 12.381], [9.097, 10.41, 7.668], [2.258, 3.626, 14.818], [2.568, 8.235, 5.708], [2.489, 2.0, 14.628], [8.727, 3.839, 7.336], [8.506, 8.895, 10.442], [7.118, 1.13, 9.834], [7.56, 3.459, 6.247], [8.09, 5.683, 12.26], [10.188, 4.301, 6.699], [4.607, 0.139, 15.183], [1.618, 2.688, 5.858], [0.97, 7.788, 9.061], [0.254, 6.217, 9.217], [9.522, 0.021, 13.476], [4.386, 8.223, 7.785], [2.002, 4.766, 10.709], [6.209, 0.022, 7.704], [9.819, 0.752, 10.129], [0.701, 8.116, 7.526], [10.209, 9.089, 5.508], [0.7, 8.957, 10.076], [2.799, 4.028, 11.91], [6.171, 10.5, 6.074], [0.667, 1.459, 7.964], [8.368, 5.844, 10.64], [8.0, 4.112, 12.638], [4.526, 6.902, 10.519], [5.818, 1.536, 5.612], [7.659, 10.104, 5.498], [1.819, 3.884, 8.214], [4.148, 8.184, 6.162], [5.887, 1.155, 8.813], [1.2, 8.951, 6.222], [4.926, 4.071, 6.059], [9.696, 1.158, 8.554], [5.078, 9.391, 5.572], [0.998, 3.795, 15.802], [5.288, 5.653, 11.304], [1.77, 10.483, 6.234], [5.759, 2.565, 8.023], [7.226, 6.049, 15.706], [4.317, 2.509, 24.078], [0.316, 9.513, 22.49], [6.696, 2.57, 18.709], [4.394, 1.061, 19.85], [5.279, 9.764, 20.36], [6.983, 7.759, 22.975], [3.233, 8.38, 16.998], [4.319, 6.008, 24.077], [3.174, 0.76, 24.5], [9.583, 4.277, 20.45], [5.616, 7.757, 24.447], [6.457, 7.825, 20.772], [0.319, 6.011, 22.489], [5.567, 9.512, 22.491], [10.415, 7.321, 15.986], [0.364, 4.259, 24.444], [8.093, 2.509, 22.686], [8.095, 6.009, 22.684], [5.414, 5.846, 20.334], [6.399, 9.631, 18.677], [8.873, 9.774, 19.689], [6.864, 4.231, 20.859], [7.98, 7.78, 19.346], [3.629, 4.234, 15.384], [1.087, 0.712, 20.792], [8.423, 4.259, 24.497], [0.246, 5.982, 20.293], [5.564, 2.51, 22.491], [3.175, 7.76, 24.499], [1.537, 4.281, 20.846], [1.496, 7.76, 20.8], [0.314, 2.508, 22.487], [9.568, 2.508, 24.074], [3.172, 4.26, 24.502], [0.757, 9.112, 18.405], [5.614, 4.258, 24.447], [9.571, 9.508, 24.078], [6.814, 0.797, 20.835], [9.568, 6.008, 24.074], [0.367, 0.76, 24.446], [8.124, 4.203, 19.103], [1.732, 4.259, 22.974], [2.845, 9.51, 22.687], [0.228, 9.376, 20.381], [5.567, 6.009, 22.49], [9.464, 7.616, 20.67], [1.355, 6.136, 18.658], [4.108, 6.556, 19.086], [8.425, 0.761, 24.502], [4.319, 9.509, 24.076], [6.982, 0.759, 22.976], [2.26, 9.98, 14.021], [7.79, 0.726, 18.821], [8.907, 6.155, 16.634], [9.229, 2.192, 19.179], [2.842, 2.51, 22.689], [2.846, 6.008, 22.687], [5.525, 2.55, 20.396], [5.615, 0.761, 24.449], [1.731, 0.758, 22.972], [2.565, 7.782, 18.698], [4.38, 4.121, 20.135], [8.094, 9.51, 22.693], [1.734, 7.759, 22.973], [3.565, 9.157, 19.753], [8.425, 7.756, 24.501], [0.366, 7.76, 24.445], [6.981, 4.259, 22.973], [9.194, 6.096, 18.722], [10.001, 9.242, 16.685], [0.445, 2.631, 20.308], [5.635, 8.18, 16.092], [10.253, 2.363, 17.004], [0.79, 7.39, 13.582], [3.283, 0.399, 17.51], [9.491, 9.502, 14.715], [8.854, 0.463, 17.125], [8.363, 8.13, 17.346], [0.944, 0.427, 16.153], [6.815, 5.938, 18.911], [6.432, 6.215, 12.342], [0.099, 1.216, 13.84], [4.535, 8.483, 13.671], [6.054, 4.041, 14.58], [1.303, 2.486, 18.501], [2.972, 4.382, 17.99], [6.4, 9.008, 11.697], [7.761, 2.225, 11.519]]}, "structure_after_r2SCAN": {"cell_angstrom": [10.5, 10.5, 30.0], "elements": "Si O Si O O Si Si O Si O O O O Si O Si O O O O Si O Si O O Si Si Si O O O O Si O O Si O O O Si O O O Si O Si O O O O O O O Si Si O O O O O O O Si Si Si O Si O O Si O O O Hf O O O Hf Hf O Hf O O O O O O O O O O Hf O O O Hf O O O Hf O O O O O Hf O O O Hf O Hf O Hf Hf O Hf O O O O O Hf Hf O Hf Hf O O O Hf O Hf Hf O O Hf O O O Hf O Hf Hf Ba Gd Ba Ba O O O O O O O O Ba O Ba Ba Gd", "tags": "00001100011011111111101000011110101011010100110101001100111000000000110012211121221212212221111111212211222122122122121112221111221221122122211111111111111111111", "positions_angstrom": [[4.75, 7.036, 8.845], [2.42, 5.132, 6.099], [0.911, 1.338, 6.364], [9.968, 1.146, 5.595], [8.004, 0.664, 12.774], [7.318, 5.625, 9.485], [4.015, 5.354, 6.477], [6.361, 6.863, 9.055], [9.177, 10.267, 6.028], [2.419, 6.94, 9.136], [8.524, 4.375, 17.006], [8.077, 5.046, 8.198], [1.92, 4.293, 13.209], [1.253, 0.903, 14.533], [6.127, 4.714, 10.251], [9.76, 9.637, 10.662], [4.224, 4.853, 12.157], [9.052, 6.69, 13.121], [4.585, 0.975, 9.842], [3.086, 2.542, 11.467], [1.674, 5.357, 9.218], [4.184, 5.686, 8.086], [4.372, 1.53, 11.404], [8.884, 2.545, 8.31], [4.571, 6.675, 5.689], [6.017, 2.934, 6.452], [1.333, 4.062, 6.693], [3.767, 10.006, 13.822], [10.156, 9.697, 12.244], [5.65, 2.294, 12.004], [4.082, 0.226, 12.335], [9.097, 10.41, 7.668], [2.133, 3.747, 14.765], [2.568, 8.235, 5.708], [2.314, 2.113, 14.609], [8.727, 3.839, 7.336], [8.438, 8.869, 10.383], [7.116, 1.148, 9.824], [7.56, 3.459, 6.247], [8.076, 5.768, 12.311], [10.188, 4.301, 6.699], [4.445, 0.175, 15.112], [1.618, 2.688, 5.858], [0.97, 7.788, 9.061], [0.255, 6.214, 9.192], [9.376, 0.106, 13.363], [4.386, 8.223, 7.785], [2.025, 4.8, 10.674], [6.209, 0.022, 7.704], [9.812, 0.723, 10.11], [0.701, 8.116, 7.526], [10.209, 9.089, 5.508], [0.658, 8.935, 10.085], [2.805, 4.071, 11.876], [6.171, 10.5, 6.074], [0.667, 1.459, 7.964], [8.386, 5.802, 10.673], [7.915, 4.222, 12.768], [4.508, 6.918, 10.505], [5.818, 1.536, 5.612], [7.659, 10.104, 5.498], [1.819, 3.884, 8.214], [4.148, 8.184, 6.162], [5.887, 1.155, 8.813], [1.2, 8.951, 6.222], [4.926, 4.071, 6.059], [9.696, 1.158, 8.554], [5.078, 9.391, 5.572], [0.82, 3.988, 15.659], [5.296, 5.697, 11.304], [1.77, 10.483, 6.234], [5.759, 2.565, 8.023], [7.006, 6.309, 15.556], [3.93, 2.789, 23.921], [-0.07, 9.793, 22.332], [6.375, 2.843, 18.548], [4.089, 1.332, 19.682], [4.954, 10.034, 20.208], [6.596, 8.039, 22.818], [2.808, 8.577, 16.824], [3.932, 6.288, 23.92], [2.787, 1.04, 24.342], [9.237, 4.551, 20.304], [5.229, 8.038, 24.29], [6.108, 8.093, 20.622], [-0.068, 6.291, 22.332], [5.18, 9.792, 22.334], [10.19, 7.588, 15.988], [-0.023, 4.539, 24.287], [7.706, 2.789, 22.529], [7.708, 6.29, 22.527], [5.076, 6.119, 20.172], [6.101, 9.884, 18.551], [8.554, 10.055, 19.531], [6.527, 4.505, 20.702], [7.644, 8.07, 19.216], [3.495, 4.322, 15.388], [0.729, 0.991, 20.664], [8.036, 4.539, 24.34], [-0.118, 6.261, 20.166], [5.177, 2.79, 22.334], [2.788, 8.04, 24.342], [1.172, 4.558, 20.697], [1.145, 8.045, 20.658], [-0.073, 2.788, 22.33], [9.182, 2.788, 23.917], [2.786, 4.54, 24.345], [0.46, 9.415, 18.305], [5.228, 4.538, 24.29], [9.184, 9.788, 23.92], [6.472, 1.076, 20.683], [9.181, 6.288, 23.917], [-0.02, 1.04, 24.289], [7.785, 4.478, 18.968], [1.345, 4.54, 22.816], [2.458, 9.79, 22.53], [-0.118, 9.658, 20.254], [5.18, 6.289, 22.333], [9.12, 7.912, 20.532], [0.992, 6.418, 18.54], [3.765, 6.832, 18.945], [8.038, 1.041, 24.345], [3.932, 9.79, 23.919], [6.595, 1.039, 22.819], [2.072, 10.119, 13.954], [7.468, 0.998, 18.676], [8.65, 6.443, 16.539], [8.885, 2.458, 19.057], [2.455, 2.79, 22.532], [2.459, 6.288, 22.53], [5.203, 2.82, 20.241], [5.228, 1.041, 24.292], [1.344, 1.039, 22.815], [2.206, 8.049, 18.564], [4.072, 4.389, 19.974], [7.707, 9.79, 22.536], [1.347, 8.039, 22.816], [3.264, 9.435, 19.548], [8.038, 8.037, 24.344], [-0.021, 8.041, 24.288], [6.594, 4.539, 22.816], [8.838, 6.366, 18.625], [9.713, 9.498, 16.614], [0.087, 2.903, 20.179], [5.282, 8.252, 16.112], [9.95, 2.604, 16.857], [0.819, 7.546, 13.708], [3.011, 0.642, 17.369], [9.271, 9.678, 14.653], [8.534, 0.723, 16.996], [8.065, 8.38, 17.225], [0.663, 0.61, 16.031], [6.464, 6.204, 18.742], [6.43, 6.331, 12.304], [-0.056, 1.333, 13.652], [4.231, 8.484, 13.63], [5.992, 4.182, 14.682], [0.963, 2.742, 18.391], [2.6, 4.644, 17.908], [6.357, 9.102, 11.725], [7.708, 2.389, 11.476]]}, "run_times": ["melt and quench of 2 cells with the learned potential PET-MAD, 64 runs (161 atoms): 1,948 to 7,378 s each on 4 vCPUs (AMD EPYC, Intel Xeon).", "r²SCAN relaxation in VASP, 126 runs (161 atoms): 1,208 to 7,001 s each on 16 vCPUs (AMD EPYC, Intel Xeon).", "HSE06 single point in VASP, 4 runs (161 atoms): 1,937 to 2,268 s each on 16 vCPUs (AMD EPYC)."]}